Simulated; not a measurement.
{"series": "On bare bixbyite Sc₂O₃(111), one Sc atom takes one CH₃COO after another", "what_changes": "their number", "about": "These values are gathered from the members' own records, and the series may have further members that aren't given here. A pair of members is compared in the methods that have both. The methods disagree on it if two put it in opposite orders, each by more than any stated margin, and it's otherwise too close to tell if one is within that margin. Signs are counted likewise. A percentage is null where the mean size is within the margin. Agreement between methods doesn't show that they're right.", "quantities": [{"quantity": "the energy to take up the last ligand from its acid, in eV", "methods_and_checks": ["A model of a step in thermal atomic layer etching. Materials and reagents are varied systematically, so this pair needn't be a known or workable etch. Each value is the energy of its equation's right side less the left, so a large positive one is a very unfavourable step. What isn't in square brackets is a gas. Each gas is the one written molecule, though some would condense or form dimers, as those of Al and Ga do strongly. Plane-wave PAW DFT, with no zero-point terms. Learned potentials proposed the structures, r²SCAN+rVV10 converged them, and any other method is a single point on those. RPBE has no dispersion term, so can put a state that dispersion binds, as it does a large adsorbed molecule, far too high. This sort missed our check against whether acetylacetone etches oxide powders continuously, a little or not at all, which tests only an order. Over 9 cases, the energy of an atom's whole removal from one flat face in r²SCAN+rVV10 put 7 of 20 like pairs (35%) in the measured order, where the mark was 75% and chance gives 50%. So these energies alone don't tell which oxides an acid etches. No other acid was tested. Split afterwards, 4 of 6 pairs of one valence were right, but only 3 of the other 14. The likely reason is that these energies lack the entropy of the gas that is used up, and so favour a metal that takes more ligands. With two or more ligands on the atom, one search alone can miss a far lower form. "], "members": [{"member": "1", "note": "[surface] + CH₃COOH → [Sc with 1 CH₃COO, 1 H]. By a learned potential, the surface with 1 CH₃COO on its Sc atom and 1 H on its O atoms is metastable by about 0.6 eV.", "r²SCAN+rVV10": -2.39, "HSE06-D3(BJ)": -2.42, "rev-vdW-DF2": -2.07, "RPBE": -1.29, "ωB97M-V": -2.49}, {"member": "2", "note": "[Sc with 1 CH₃COO, 1 H] + CH₃COOH → [Sc with 2 CH₃COO, 2 H]. With 2 CH₃COO, 1 of the surface's own O has changed site. That state's energy includes this, on which the methods can differ much. By a learned potential, the surface with 1 CH₃COO on its Sc atom and 1 H on its O atoms is metastable by about 0.6 eV.", "r²SCAN+rVV10": -2.18, "HSE06-D3(BJ)": -2.14, "rev-vdW-DF2": -1.92, "RPBE": -1.14, "ωB97M-V": -2.26}, {"member": "3", "note": "[Sc with 2 CH₃COO, 2 H] + CH₃COOH → [Sc with 3 CH₃COO, 3 H]. With 2 CH₃COO, 1 of the surface's own O has changed site. That state's energy includes this, on which the methods can differ much. With 3 CH₃COO, 2 of the surface's own O have changed site. That state's energy includes this, on which the methods can differ much. By a learned potential, the surface with 3 CH₃COO on its Sc atom and 3 H on its O atoms is metastable by about 0.8 eV.", "r²SCAN+rVV10": -1.97, "HSE06-D3(BJ)": -1.79, "rev-vdW-DF2": -1.65, "RPBE": -0.47, "ωB97M-V": -2.03}], "agreement": {"margin": 0.03, "all methods but RPBE": {"on_each_member's_sign": {"agree": 3, "disagree": 0}, "on_each_pair's_order": {"agree": 3, "disagree": 0}}, "all methods": {"on_each_member's_sign": {"agree": 3, "disagree": 0}, "on_each_pair's_order": {"agree": 3, "disagree": 0}}, "HSE06-D3(BJ) against r²SCAN+rVV10": {"on_each_member's_sign": {"agree": 3, "disagree": 0}, "on_each_pair's_order": {"agree": 3, "disagree": 0}, "mean_difference": 0.0633, "mean_absolute_difference_as_percent_of_the_mean_size": 3.8, "mean_absolute_difference_in_changes_between_members_as_percent_of_their_mean_size": 50.0}, "rev-vdW-DF2 against r²SCAN+rVV10": {"on_each_member's_sign": {"agree": 3, "disagree": 0}, "on_each_pair's_order": {"agree": 3, "disagree": 0}, "mean_difference": 0.3, "mean_absolute_difference_as_percent_of_the_mean_size": 13.8, "mean_absolute_difference_in_changes_between_members_as_percent_of_their_mean_size": 14.3}, "ωB97M-V against r²SCAN+rVV10": {"on_each_member's_sign": {"agree": 3, "disagree": 0}, "on_each_pair's_order": {"agree": 3, "disagree": 0}, "mean_difference": -0.08, "mean_absolute_difference_as_percent_of_the_mean_size": 3.7, "mean_absolute_difference_in_changes_between_members_as_percent_of_their_mean_size": 9.5}, "RPBE against r²SCAN+rVV10": {"on_each_member's_sign": {"agree": 3, "disagree": 0}, "on_each_pair's_order": {"agree": 3, "disagree": 0}, "mean_difference": 1.21, "mean_absolute_difference_as_percent_of_the_mean_size": 55.7, "mean_absolute_difference_in_changes_between_members_as_percent_of_their_mean_size": 109.5}}}]}